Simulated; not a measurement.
{"formula": "TiO2", "space_group": "Pbca", "property": "barrier to an ion's migration", "of": {"ion": "O", "charge": -2, "mechanism": "vacancy", "path": "the easiest"}, "method": {"name": "HSE06 in a supercell, on paths from nudged elastic bands in the learned potential PET-MAD", "program": "The DFT code, with UPET 0.3.1 and ASE 3.30 for the paths", "known_error": "In our tests on 21 barriers of charged defects in insulators, nearly all of them vacancies, HSE06 missed the measured one by 0.16 eV on average and was too low in 17, where r²SCAN missed by 0.13 eV."}, "notes": ["The barrier is the least energy, above the lowest form of one isolated vacancy, at which the hops that were found join into an endless path. The energy to make the vacancy, its binding to other defects, and zero-point motion are left out.", "The supercell has 96 atoms and repeats every 10.7 Å, with the crystal's lattice held. The vacancy is made by removing O²⁻, against a uniform background charge, so no polaron goes with it. The lattice is r²SCAN's, and HSE06's own could give another barrier. The potential has no notion of charge, so its own energies may be those of another charge.", "The potential's own figures and the size corrections come from structures that the learned potential PET-MAD relaxed and DFT didn't. The potential was trained on r²SCAN, and has no notion of charge.", "Each energy has its own size correction, for the strain between the defect and its periodic copies, which the potential finds in a cell of 288 atoms. By a sum over point charges, the charge's interaction with its copies makes the barrier too high by about 0.5 eV divided by the static permittivity, which wasn't calculated.", "HSE06 samples the supercell's whole zone with one special k-point.", "An element's sites are numbered in the order in which the structure lists them.", "The search follows a limited number of forms and hops, and can miss a lower path.", "Fixed settings of the search for hops, unless a run says otherwise: BFGS relaxes the defect's forms to 0.015 eV/Å or for 150 steps, whichever comes first. Each hop is first relaxed halfway along, in up to 5 of the roomiest ways past the atoms in between. Only hops that may bear on a barrier, and a few more, get a band, by one of those ways. Another way gets one only if its middle lies below that band's top, so a lower way can be missed. A band starts with 5 to 9 images between its ends, and has springs of 1 eV/Å² and the improved tangent. FIRE moves it to 0.3 eV/Å or for 25 steps, and then, with its top image climbing and looser limits for the others, to 0.04 eV/Å or for 80 steps. A band that passes a resting place is split there. A top image that hasn't settled is then moved on its own, by BFGS. A hop is given up if its ends relax to other places, if over 0.12 eV/Å is left on its top image, or if an atom jumps over 2.2 Å between images. In a larger cell BFGS relaxes each form and saddle to 0.01 eV/Å or for 110 steps, with a saddle kept from moving along its unstable mode, or along its band if none is found. It counts as lost there if its fastest atom's distance to one of its 4 nearest neighbours changes by over 0.3 Å. Any band still running 120 minutes into the search is stopped, and so is any relaxation at 180 minutes.", "Fixed settings of the denser bands in PET-MAD: up to 12 hops that still have no saddle, and may decide the easiest path or the barrier that was asked for, get such bands from two starts, and keep the lower. Those have 7 to 35 images between their ends, whatever number the run has set, and springs of 5 eV/Å². FIRE moves them whole for up to 250 steps, and only then do their top images climb, by BFGS. They are given up 220 minutes into the search, and in this potential the search's other two limits on time are 180 minutes longer than usual.", "Fixed settings of DFT's correction of a hop: it takes up to 10 quasi-Newton steps, which start from the potential's force constants and move no atom over 0.2 Å. They end once the next is predicted to change the energy by under 0.02 eV, or 0.06 after the last that is allowed, and that change is added. A saddle whose first forces reach 0.15 eV/Å (rms) is also tested by a step off it, if any step is left. HSE06 takes its own such steps after the semilocal functional's, from that one's geometry and force constants wherever it has settled the cell.", "The remaining notes are on the crystal's structure and ground state.", "The gap in r²SCAN is typically 20 to 30% too narrow, by our tests."], "structure": {"cell": {"a": 5.135, "b": 9.189, "c": 5.454}, "sites": [["Ti", "8c", 0.1382, 0.129, 0.0944], ["O", "8c", 0.0353, 0.7302, 0.11], ["O", "8c", 0.1829, 0.5103, 0.3511]], "relaxed_in": "r²SCAN", "starting_structure": "a measured one from the Crystallography Open Database"}, "values": {"barrier_eV": 1.36, "path_crosses_the_crystal": "in the bc plane", "hops_calculated_in_DFT": [{"between": "O1 and O1", "length_Å": 2.75, "direction": "in the bc plane", "saddle_above_the_lowest_form_eV": 1.36}], "neighbours_of_the_moving_ion": {"at_the_limiting_saddle": "1 Ti at 1.84 Å, 2 more Ti at 2.18 to 2.25 Å and 3 O at 2.46 to 2.69 Å", "nearest_other_atom_there": "O at 2.91 Å", "nearest_Ti_there_had_they_not_moved": "1.67 Å", "nearest_Ti_when_it_is_on_its_lattice_site": "3 at 1.92 to 2.06 Å"}, "size_correction_in_the_barrier_eV": -0.06, "by_the_learned_potential_alone": {"barrier_eV": 1.24, "energies_along_the_limiting_hop_without_size_correction_eV": [0.43, 0.78, 1.19, 1.3, 1.11, 0.73, 0.45], "limiting_hop_bows_by_Å": 0.3}}, "ground_state": {"method": "r²SCAN", "program": "dft", "energy_above_hull_meV_per_atom": 0, "magnetic_order": "none"}, "notes_on_the_results": {"notes": ["As the potential relaxes it, without DFT, the vacancy is lowest at O2. It is 0.41 eV higher at O1.", "The path that was followed crosses the crystal along c. With other hops, which only the potential followed here and puts no higher than the limiting one, a path crosses the crystal in the bc plane.", "For comparison, r²SCAN by the DFT code puts the limiting saddle 1.26 eV above the same form of the vacancy, with the same correction for the cell's size, where HSE06 has 1.36.", "On the vacancy as r²SCAN had relaxed it, HSE06 found forces of 0.15 eV/Å (rms), and took 1 step, which moved atoms by up to 0.07 Å. On the saddle as r²SCAN had relaxed it, HSE06 found forces of 0.16 eV/Å (rms), and took 1 step, which moved atoms by up to 0.06 Å.", "Of 17 candidate hops, the potential has a finished band for 10. With no correction for the cell's size, it has the limiting hop's top at 1.30 eV. The lowest hops that this calculation left to the potential are one from O2 to O2, of 2.49 Å, with its top at 0.22 eV; one from O2 to O1, of 2.53 Å, at 0.57 eV; one from O2 to O1, of 2.72 Å, at 1.53 eV. Those with no finished band include one from O2 to O1, of 2.87 Å along ⟨122⟩, whose roughly relaxed middle lies at 1.92 eV.", "HSE06's barrier was sought only for the easiest path. In the semilocal functional, the easiest path takes 1.26 eV, and joining hops into one network in all three directions takes 1.58 eV, by a calculation that rests partly on structures which only the potential relaxed.", "In the supercell the potential has 1.30 eV for the saddle that limits its own easiest path, and on the same structures, with no atom moved, a second potential, PET-OMat, has 1.21 eV."]}, "run_times": {"this_property": ["HSE06 single point, 6 runs: from 12 s (24 atoms, 24 k-points) to 2.0 min (95 atoms, 1 k-point, charged cell) on 16 vCPUs (Intel Xeon), summing to 7.7 min.", "r²SCAN single point, 5 runs: from 13 s (24 atoms, 24 k-points) to 45 s (95 atoms, 1 k-point, charged cell) on 4 vCPUs (Intel Xeon), summing to 2.6 min.", "The learned potential PET-MAD, relaxations and nudged elastic bands for a vacancy's hops, then single points of the smaller cell in PET-OMat (95 atoms, at least 10 paths, minima and saddles relaxed again with 287 atoms): 2.7 h on 16 vCPUs (AMD EPYC).", "The learned potential PET-MAD, finite-difference Hessian to precondition DFT's steps, 2 runs (95 atoms): 1.8 to 1.9 min each on 4 vCPUs (AMD EPYC).", "Together these used 46 vCPU-hours."]}}